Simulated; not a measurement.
{"fragment": "MoONCl3", "formula": "MoNOCl3", "face": "β-Mo₂N(001)", "about": "Part of a network of reactions for the thermal atomic layer deposition of Mo2N on itself. The slab was cut from the crystal at rev-vdW-DF2's lattice (a = 4.244, c = 7.987 Å), and is 10.3 Å thick, with its lowest 67% of atoms held and Mo and N outermost. In rev-vdW-DF2 it had the lowest surface energy of 12 endings with the film's own formula, of 8 low-index faces that aren't polar, each in its smallest cell. In rev-vdW-DF2's tests of this slab with Cl, CO and an adatom, a finer k-mesh than the energies' moved an energy of adsorption by up to 0.03 eV (1.3%), a wider cell (where the site was the same) by 0.01 eV (0.4%), and more held layers by 0.01 eV (0.6%), where the percentages are of those energies' mean size. In rev-vdW-DF2 3.5% of the bulk crystal's phonon modes are imaginary, down to 125i cm⁻¹, so it may distort, though this slab didn't. By that functional's static energies this ending would take up more N wherever the film is stable, so a lone fragment here binds to a face that would probably be partly covered. Vibrations are taken on a rigid slab, so by the reduced mass the stretch of a bond to one of its N, other than H's, can be a quarter or more too low. The film is taken to be this form of the crystal, though it may grow in another, or be amorphous.", "method": "Plane-wave PAW DFT. rev-vdW-DF2 made the structures and vibrations, from starts that learned potentials proposed, and r²SCAN+rVV10, optB88-vdW and RPBE are single points on those structures. optB88-vdW is close kin to rev-vdW-DF2, so their agreement shows little, and RPBE has no dispersion, so it binds large fragments too weakly. A star marks what is adsorbed. Each fragment is alone in its cell on a clean face, where a film that grows is crowded and rough. Energies are electronic, with no zero-point energy unless they say so. The slab is Mo72N36, with its lowest 72 atoms held, in a cell of 1.08 nm² by 27.5 Å, with a dipole correction. Its k-mesh is 2×2 shifted for structures and 3×3 shifted for energies, which are extrapolated from a Gaussian smearing of 0.2 eV. Each energy had a search for lower electronic states. rev-vdW-DF2's also tested for a magnet, and the other methods have spin only where it found one. Free molecules and solids were relaxed in rev-vdW-DF2 too, in cells and meshes of their own, and each method has one cutoff for them and the slab. Atoms count as bonded within 1.22 times the sum of their covalent radii plus 0.1 Å, and hollows of different stacking aren't told apart. Wavenumbers are with the slab held still, so by the reduced mass the stretch of a bond to one of its atoms is too low, by up to about half where that atom is much the lighter.", "search": "The learned potential PET-MAD relaxed 112 starts, which were made by docking it at random sites. It then tried 96 changes to the lowest. Another learned potential relaxed 144 more starts. DFT relaxed 6 of the proposed structures.", "known_errors": ["Against 9 binding energies of H, O and small molecules on Ru, Rh and Ir, derived from measurements, the mean absolute error was 0.33 eV (29% of the mean size) in rev-vdW-DF2, 0.49 (43%) in r²SCAN+rVV10, 0.33 (29%) in optB88-vdW and 0.29 (25%) in RPBE. In rev-vdW-DF2, all of them were too strong. RPBE's error is mostly that of NH₃ and two alkanes, which it binds too weakly or not at all. In rev-vdW-DF2, 7 differences between them of over 0.2 eV (0.61 on average) were 25% off, and 100% had the right sign. So rev-vdW-DF2 missed our pass mark (0.2 eV and 25%, with differences under 50% off and 85% right in sign). Trends between faces are barely tested. No measured case had a halogen, a precursor or a large ligand, or was on Mo or a compound.", "In all 26 whole reactions that were checked against tabulated enthalpies (of metal halides, carbonyls and RuO₄), all four methods put the way from the gaseous precursor to the film too far uphill, by a mean 1.6 to 1.9 eV a molecule (47% to 57% of the mean size). Their spread doesn't show this error, and how it's shared among the steps is unknown.", "A random 75 early fragments were searched again, about three times as hard and from another seed. In rev-vdW-DF2 that found a state over 0.1 eV lower (3% of a mean formation energy) in 6 of them, by at most 0.8 eV. The larger ones among them had had about 50 to 65 starts on PET-MAD, where later ones have 112."], "first_starts_that_became_something_else_on_PET-MAD": {"MoONCl2* + Cl*": 43, "MoONCl* + 2 Cl*": 36, "MoNCl2* + Cl* + O*": 1, "MoNCl* + 2 Cl* + O*": 1}, "formation_energy_eV": {"reaction": "Mo(solid) + 3 HCl(g) + NH3(g) + H2O(g) → MoONCl3* + 4 H2(g)", "rev-vdW-DF2": -5.19, "r²SCAN+rVV10": -5.48, "optB88-vdW": -5.56, "RPBE": -2.78, "range": "2.78 eV, 58% of their mean size (0.37 eV without RPBE)", "signs": "agree"}, "in_rev-vdW-DF2": {"bonded": "Mo to 4 Mo; Cl to 1 Mo (×3); N to 5 Mo; O to 1 Mo", "bonds_to_the_slab_Å": {"Mo1–Mo(s)": [2.81, 2.94, 2.94, 3.05], "Cl2–Mo(s)": [2.46], "Cl3–Mo(s)": [2.46], "Cl4–Mo(s)": [2.47], "N5–Mo(s)": [2.02, 2.03, 2.1, 2.29, 2.64], "O6–Mo(s)": [1.99]}, "own_bonds_Å": {"Mo1–Cl2": 2.48, "Mo1–Cl3": 2.53, "Mo1–Cl4": 2.45, "Mo1–N5": 1.98, "Mo1–O6": 1.86}, "bader_charge_e": -2.38, "bader_charges_e": {"Mo1": 1.56, "Cl2": -0.57, "Cl3": -0.57, "Cl4": -0.55, "N5": -1.31, "O6": -0.93}, "work_function_eV": {"clean": 4.15, "with_it": 4.58}, "d_band_centre_of_the_bonded_atoms_when_clean_eV": -0.33, "largest_move_of_a_slab_atom_Å": 0.42, "wavenumbers_cm-1": "67 76 95 135 153 173 182 192 202 254 258 281 296 391 453 548 617 691", "poses_and_their_eV_above_it_on_the_structures_mesh": [["Mo to 4 Mo; Cl to 1 Mo (×3); N to 5 Mo; O to 1 Mo", 0.0], ["Mo to 4 Mo; Cl to 1 Mo (×3); N to 4 Mo; O to 1 Mo", 0.05]], "structure_Å": "Mo1 0.00 0.00 1.74; Cl2 -1.67 -1.75 2.31; Cl3 -1.73 1.72 2.40; Cl4 1.69 -1.69 2.26; N5 -0.34 0.28 -0.19; O6 1.32 1.31 1.74; Mo(s) -1.48 -1.48 -0.13; Mo(s) 1.59 1.52 -0.22; Mo(s) -1.75 1.72 -0.07; Mo(s) 1.53 -1.58 -0.21; Mo(s) 0.18 -0.02 -2.13"}, "doubts": ["Some of these results are doubtful; see the notes after them."], "notes_on_the_results": {"doubts": ["In DFT 2 of its 6 starts didn't stay whole, and the lowest of those became MoONCl2* + Cl*, so this minimum may be a high and short-lived one, whose energy is no guide to how strongly the face binds it."]}, "run_times": ["a search for a fragment's poses with the learned potential PET-MAD (114 atoms): 1,517 s on 16 vCPUs (Intel Xeon).", "relaxations with a learned potential, and not DFT (114 atoms): 29 s on one shared H100.", "rev-vdW-DF2 relaxation of a slab, 7 runs (108 to 114 atoms): 56 to 452 s each on 16 vCPUs (AMD EPYC, Intel Xeon).", "rev-vdW-DF2 single point on a slab, with a search for lower electronic states, 4 runs (108 to 114 atoms): 31 to 1,487 s each on 16 vCPUs (AMD EPYC, Intel Xeon).", "r²SCAN+rVV10 single point on a slab, with a search for lower electronic states, 2 runs (108 to 114 atoms): 227 to 528 s each on 16 vCPUs (AMD EPYC, Intel Xeon).", "optB88-vdW single point on a slab, with a search for lower electronic states, 2 runs (108 to 114 atoms): 91 to 95 s each on 16 vCPUs (Intel Xeon).", "RPBE single point on a slab, with a search for lower electronic states, 2 runs (108 to 114 atoms): 75 to 122 s each on 16 vCPUs (Intel Xeon).", "rev-vdW-DF2 force constants of an adsorbate by finite differences in the DFT code (114 atoms): 882 s on 16 vCPUs (AMD EPYC)."]}